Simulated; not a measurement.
{"formula": "TbB3O6", "space_group": "C2/c", "property": "infrared spectrum", "method": {"name": "r²SCAN, from the harmonic vibrations at Γ and the Born charges", "program": "our DFT code", "known_error": "In our tests of r²SCAN on 200 measured infrared and Raman lines of 41 crystals, half of the frequencies were within 1.6% and nine in ten within 7%, soft ones worst, but no intensity was compared with a measurement; none of those tests used our PAW files with 4f in the core."}, "notes": ["By symmetry, the optical modes are 14Ag + 16Bg, seen in Raman spectra alone; and 13Au + 14Bu, seen in infrared spectra alone.", "Only a few kinds of bond are examined in naming a mode's motion, so it may also stretch others.", "The lines are at their harmonic, transverse frequencies. Stability away from Γ wasn't calculated. Intensities are areas, averaged over directions and for a mole of the formula as it's written. A relative one has the largest as 100, and is null where symmetry forbids the line. Brackets give the direction of the field that is absorbed. Only the main shares of the kinetic energy are given.", "The remaining notes are on the crystal's structure and ground state.", "A real form can lie above another if it is made at high pressure or temperature. DFT can also misrank two forms, as r²SCAN puts rutile above anatase, and hcp Co above bcc.", "Tb is calculated as trivalent, with its 4f electrons held in the core, so their moment and levels are left out. Its PAW file is pslibrary's, regenerated with an added f projector that was set by agreement with VASP.", "Tb's filled 4f level can really lie above the anions' bands, and narrow the gap greatly.", "The gap in r²SCAN is usually too narrow, unless a real 4f level lies inside it."], "caution": "The crystal's structure or ground state is in some doubt; see the notes after the results.", "values": {"infrared_active_lines": 27, "strongest_line_cm-1": 1430, "its_intensity_km_per_mol": 2324, "total_intensity_km_per_mol": 9835, "highest_polar_longitudinal_frequency_cm-1": 1583, "lines": [{"frequency_cm-1": 99, "symmetry": "Ag", "relative_intensity": null, "raman_active": true, "kinetic_energy": "Tb 82%"}, {"frequency_cm-1": 100, "symmetry": "Bg", "relative_intensity": null, "raman_active": true, "kinetic_energy": "Tb 63%, O 33%"}, {"frequency_cm-1": 136, "symmetry": "Bg", "relative_intensity": null, "raman_active": true, "kinetic_energy": "Tb 78%, O 18%"}, {"frequency_cm-1": 143, "symmetry": "Bg", "relative_intensity": null, "raman_active": true, "kinetic_energy": "O 61%, Tb 37%"}, {"frequency_cm-1": 151, "symmetry": "Bu (⊥ b)", "relative_intensity": 4, "raman_active": false, "kinetic_energy": "O 52%, Tb 35%"}, {"frequency_cm-1": 175, "symmetry": "Ag", "relative_intensity": null, "raman_active": true, "kinetic_energy": "O 79%"}, {"frequency_cm-1": 181, "symmetry": "Au (∥ b)", "relative_intensity": 9, "raman_active": false, "kinetic_energy": "O 49%, Tb 37%"}, {"frequency_cm-1": 185, "symmetry": "Bu (⊥ b)", "relative_intensity": 11, "raman_active": false, "kinetic_energy": "O 44%, Tb 43%"}, {"frequency_cm-1": 187, "symmetry": "Bg", "relative_intensity": null, "raman_active": true, "kinetic_energy": "O 73%, Tb 15%"}, {"frequency_cm-1": 212, "symmetry": "Au (∥ b)", "relative_intensity": 2, "raman_active": false, "kinetic_energy": "O 85%"}, {"frequency_cm-1": 218, "symmetry": "Ag", "relative_intensity": null, "raman_active": true, "kinetic_energy": "O 93%"}, {"frequency_cm-1": 219, "symmetry": "Bu (⊥ b)", "relative_intensity": 5, "raman_active": false, "kinetic_energy": "O 85%"}, {"frequency_cm-1": 227, "symmetry": "Bg", "relative_intensity": null, "raman_active": true, "kinetic_energy": "O 91%"}, {"frequency_cm-1": 258, "symmetry": "Bu (⊥ b)", "relative_intensity": 2, "raman_active": false, "kinetic_energy": "O 95%"}, {"frequency_cm-1": 267, "symmetry": "Bg", "relative_intensity": null, "raman_active": true, "kinetic_energy": "O 82%"}, {"frequency_cm-1": 268, "symmetry": "Ag", "relative_intensity": null, "raman_active": true, "kinetic_energy": "O 87%"}, {"frequency_cm-1": 305, "symmetry": "Au (∥ b)", "relative_intensity": 0, "raman_active": false, "kinetic_energy": "O 99%"}, {"frequency_cm-1": 309, "symmetry": "Bu (⊥ b)", "relative_intensity": 0, "raman_active": false, "kinetic_energy": "O 92%"}, {"frequency_cm-1": 340, "symmetry": "Au (∥ b)", "relative_intensity": 0, "raman_active": false, "kinetic_energy": "O 88%"}, {"frequency_cm-1": 365, "symmetry": "Bg", "relative_intensity": null, "raman_active": true, "kinetic_energy": "O 87%"}, {"frequency_cm-1": 371, "symmetry": "Au (∥ b)", "relative_intensity": 0, "raman_active": false, "kinetic_energy": "O 83%, B 16%"}, {"frequency_cm-1": 372, "symmetry": "Ag", "relative_intensity": null, "raman_active": true, "kinetic_energy": "O 80%, B 20%"}, {"frequency_cm-1": 453, "symmetry": "Bg", "relative_intensity": null, "raman_active": true, "kinetic_energy": "O 61%, B 38%"}, {"frequency_cm-1": 497, "symmetry": "Bu (⊥ b)", "relative_intensity": 1, "raman_active": false, "kinetic_energy": "O 94%"}, {"frequency_cm-1": 520, "symmetry": "Bu (⊥ b)", "relative_intensity": 10, "raman_active": false, "kinetic_energy": "O 78%, B 22%"}, {"frequency_cm-1": 524, "symmetry": "Ag", "relative_intensity": null, "raman_active": true, "kinetic_energy": "O 64%, B 36%"}, {"frequency_cm-1": 536, "symmetry": "Ag", "relative_intensity": null, "raman_active": true, "kinetic_energy": "O 83%, B 17%"}, {"frequency_cm-1": 552, "symmetry": "Ag", "relative_intensity": null, "raman_active": true, "kinetic_energy": "O 76%, B 24%"}, {"frequency_cm-1": 552, "symmetry": "Bg", "relative_intensity": null, "raman_active": true, "kinetic_energy": "O 79%, B 20%"}, {"frequency_cm-1": 590, "symmetry": "Au (∥ b)", "relative_intensity": 3, "raman_active": false, "kinetic_energy": "O 75%, B 25%"}, {"frequency_cm-1": 613, "symmetry": "Bu (⊥ b)", "relative_intensity": 10, "raman_active": false, "kinetic_energy": "O 64%, B 36%"}, {"frequency_cm-1": 618, "symmetry": "Au (∥ b)", "relative_intensity": 0, "raman_active": false, "kinetic_energy": "O 95%"}, {"frequency_cm-1": 641, "symmetry": "Ag", "relative_intensity": null, "raman_active": true, "kinetic_energy": "O 72%, B 28%"}, {"frequency_cm-1": 668, "symmetry": "Bu (⊥ b)", "relative_intensity": 9, "raman_active": false, "kinetic_energy": "B 71%, O 28%"}, {"frequency_cm-1": 671, "symmetry": "Bg", "relative_intensity": null, "raman_active": true, "kinetic_energy": "O 63%, B 37%"}, {"frequency_cm-1": 755, "symmetry": "Ag", "relative_intensity": null, "raman_active": true, "kinetic_energy": "O 61%, B 39%"}, {"frequency_cm-1": 759, "symmetry": "Au (∥ b)", "relative_intensity": 0, "raman_active": false, "kinetic_energy": "B 55%, O 44%"}, {"frequency_cm-1": 770, "symmetry": "Bg", "relative_intensity": null, "raman_active": true, "kinetic_energy": "O 50%, B 50%"}, {"frequency_cm-1": 779, "symmetry": "Au (∥ b)", "relative_intensity": 5, "raman_active": false, "kinetic_energy": "O 66%, B 34%"}, {"frequency_cm-1": 816, "symmetry": "Au (∥ b)", "relative_intensity": 14, "raman_active": false, "kinetic_energy": "B 55%, O 45%"}, {"frequency_cm-1": 822, "symmetry": "Bg", "relative_intensity": null, "raman_active": true, "kinetic_energy": "B 59%, O 41%"}, {"frequency_cm-1": 889, "symmetry": "Bu (⊥ b)", "relative_intensity": 45, "raman_active": false, "kinetic_energy": "B 65%, O 35%", "motion": "stretches B–O"}, {"frequency_cm-1": 942, "symmetry": "Ag", "relative_intensity": null, "raman_active": true, "kinetic_energy": "B 57%, O 43%", "motion": "stretches B–O"}, {"frequency_cm-1": 944, "symmetry": "Bg", "relative_intensity": null, "raman_active": true, "kinetic_energy": "B 52%, O 48%", "motion": "stretches B–O"}, {"frequency_cm-1": 970, "symmetry": "Bu (⊥ b)", "relative_intensity": 40, "raman_active": false, "kinetic_energy": "O 59%, B 41%", "motion": "stretches B–O"}, {"frequency_cm-1": 1059, "symmetry": "Au (∥ b)", "relative_intensity": 43, "raman_active": false, "kinetic_energy": "O 65%, B 35%", "motion": "stretches B–O"}, {"frequency_cm-1": 1097, "symmetry": "Ag", "relative_intensity": null, "raman_active": true, "kinetic_energy": "O 96%", "motion": "stretches B–O"}, {"frequency_cm-1": 1111, "symmetry": "Bg", "relative_intensity": null, "raman_active": true, "kinetic_energy": "B 52%, O 48%", "motion": "stretches B–O"}, {"frequency_cm-1": 1117, "symmetry": "Bu (⊥ b)", "relative_intensity": 16, "raman_active": false, "kinetic_energy": "B 58%, O 42%", "motion": "stretches B–O"}, {"frequency_cm-1": 1172, "symmetry": "Bu (⊥ b)", "relative_intensity": 78, "raman_active": false, "kinetic_energy": "B 65%, O 35%", "motion": "stretches B–O"}, {"frequency_cm-1": 1201, "symmetry": "Ag", "relative_intensity": null, "raman_active": true, "kinetic_energy": "B 80%, O 20%", "motion": "stretches B–O"}, {"frequency_cm-1": 1222, "symmetry": "Bg", "relative_intensity": null, "raman_active": true, "kinetic_energy": "B 66%, O 34%", "motion": "stretches B–O"}, {"frequency_cm-1": 1303, "symmetry": "Au (∥ b)", "relative_intensity": 1, "raman_active": false, "kinetic_energy": "B 56%, O 44%", "motion": "stretches B–O"}, {"frequency_cm-1": 1410, "symmetry": "Bu (⊥ b)", "relative_intensity": 11, "raman_active": false, "kinetic_energy": "B 72%, O 28%", "motion": "stretches B–O"}, {"frequency_cm-1": 1430, "symmetry": "Au (∥ b)", "relative_intensity": 100, "raman_active": false, "kinetic_energy": "B 70%, O 30%", "motion": "stretches B–O"}, {"frequency_cm-1": 1438, "symmetry": "Ag", "relative_intensity": null, "raman_active": true, "kinetic_energy": "B 68%, O 32%", "motion": "stretches B–O"}, {"frequency_cm-1": 1452, "symmetry": "Bg", "relative_intensity": null, "raman_active": true, "kinetic_energy": "B 71%, O 29%", "motion": "stretches B–O"}]}, "structure": {"cell": {"a": 9.613, "b": 7.992, "c": 6.178, "beta": 126.03}, "sites": [["Tb", "4e", 0, 0.2019, 0.25], ["B", "4e", 0, 0.7799, 0.25], ["B", "8f", 0.225, 0.4367, 0.0898], ["O", "8f", 0.1011, 0.3135, 0.997], ["O", "8f", 0.1045, 0.1094, 0.7055], ["O", "8f", 0.2005, 0.4061, 0.5061]], "relaxed_in": "r²SCAN", "starting_structure": "a measured one from the Crystallography Open Database"}, "ground_state": {"method": "r²SCAN", "program": "our DFT code", "energy_above_hull_meV_per_atom": 25, "magnetic_order_without_4f_moments": "none"}, "notes_on_the_results": {"notes": ["The Born charges, as means over directions and each element's atoms, are 3.94 for Tb, 2.42 for B and −1.87 for O. A line's dipole needn't follow from the mean Born charges, since their principal values run from 1.04 to 3.18 for B and from −2.85 to −1.07 for O.", "The remaining notes are on the crystal's structure and ground state.", "The crystal lies 25 meV per atom above another structure of this formula, one from the Materials Project in space group Pnma."]}, "run_times": {"this_property": ["Our DFT code, r²SCAN DFPT Γ-point phonons, permittivity and Born charges with their ground state (20 atoms, 45 k-points): 3.9 min on 16 vCPUs (AMD EPYC)."]}}